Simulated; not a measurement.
{"material": "amorphous La₆₀Al₂₁Zr₁₀Ta₉ oxide", "family": "amorphous high-κ oxides", "design": {"base": "La", "second": "Zr", "second_percent": 10, "third": "Al", "third_percent": 21, "fourth": "Ta", "fourth_percent": 9, "nitrogen": 0}, "nominal_atomic_percent": {"Al": 7.95, "La": 22.73, "O": 62.12, "Ta": 3.41, "Zr": 3.79}, "method": "The learned potential PET-MAD-S 1.6 cooled 6 melts of about 100 atoms (starting temperature 3800 to 4400 K) at 84 to 97 K/ps, with its pressure corrected to DFT's, to 45% of their starting temperature, and then to 300 K in a few ps. r²SCAN+rVV10 then relaxed each glass's atoms and volume at 0 K. Springs kept the hot anions from pairing. So fast a quench leaves more disorder than a real glass has, and the composition may really crystallise or unmix. VASP then calculated the cells in r²SCAN+rVV10 at one k-point, without spin. A cell counts as relaxed if no force is over 0.15 eV/Å. A learned potential proposes how the ions follow a strain or a field, and directions in which it slides are pinned. That can leave one cell's modulus a fifth too high. The moduli are Voigt's averages, an upper bound. Neighbours are counted within 1.32 times the cation's usual distance to its three nearest anions, and their means are over the cations. The mean bond length averages each kind of bond's median. The formation energy is from the elements' crystals and molecules, whose runs had their own cutoff and k-meshes, with no correction. The electrons' responses are plain r²SCAN's. The spectrum is of independent electrons on a finer mesh, with the empty bands raised by HSE06's shift. Tauc's line is fitted where α is 30,000 to 200,000 per cm, and no gap is given where it ends well below the cells' lowest transitions. The index is at 633 nm, from ε∞ in a finite field, with that spectrum's dispersion.", "check_against_measurements": {"summary": "Against measurements on dense films and bulk glasses of oxides and oxynitrides, this method's mean error, and its root-mean-square error in a change, were: density 1% low and 5% (45 cases); Young's modulus 18% low and 21% (29 cases); index 1% high and 3% (34 cases); dielectric constant κ 3% low and 37% (76 cases); Tauc gap 13% low and 23% (31 cases, and 1 with no value). Over amorphous materials of all sorts, they were 1% high and 2% for 50 bond lengths, and 1% high and 13% for 53 coordination numbers. No formation energy or thermal conductivity was compared.", "properties": {"density": {"bar": "met", "least_change_taken_as_resolved": "12%"}, "Young's modulus": {"bar": "missed, with an error in a change of 21% (23% among films), against a bar of 11% and 64% for predicting no change", "least_change_taken_as_resolved": "26%"}, "refractive index": {"bar": "missed, with an error in a change of 4.1% among films, against a bar of 3.5% and 19% for predicting no change", "least_change_taken_as_resolved": "7%"}, "dielectric constant κ": {"bar": "missed, with an error in a change of 37% (45% among films), against a bar of 15% and 90% for predicting no change", "least_change_taken_as_resolved": "57%"}, "Tauc gap": {"bar": "missed, with an error in a change of 23%, against a bar of 9% and 39% for predicting no change", "least_change_taken_as_resolved": "26%"}, "mean bond length": {"bar": "missed, with an error in a change of 2.7% among films, against a bar of 2% and 22% for predicting no change", "least_change_taken_as_resolved": "4%"}, "mean coordination number": {"bar": "missed, with an error in a change of 13% (15% among films), against a bar of 10% and 69% for predicting no change", "least_change_taken_as_resolved": "17%"}}}, "known_limit": "In the comparison with measurements, five of nine films with much La or Zr had a calculated κ of 1.6 to 1.8 times the measured one, though two of LaLuO₃ had a third too little. So a rise in κ that comes from adding either may not be real.", "density_g_per_cm3": {"mean": 5.948, "standard_error": 0.053, "cells": 6}, "youngs_modulus_gpa": {"mean": 97.693, "standard_error": 4.227, "cells": 6}, "refractive_index": {"mean": 2.011, "standard_error": 0.005, "cells": 4}, "static_dielectric_constant": {"mean": 21.548, "standard_error": 0.328, "cells": 4}, "tauc_gap_ev": {"mean": 5.259, "standard_error": 0.035, "cells": 4}, "mean_coordination": {"mean": 6.198, "standard_error": 0.05, "cells": 6}, "mean_bond_length_angstrom": {"mean": 2.306, "standard_error": 0.004, "cells": 6}, "formation_energy_ev_per_atom": {"mean": -3.593, "standard_error": 0.006, "cells": 6}, "reuss_lower_bound_on_youngs_modulus_gpa": 92.56, "neighbours": {"Al": {"O": {"number": 4.167, "median_distance_angstrom": 1.768}}, "La": {"O": {"number": 7.015, "median_distance_angstrom": 2.488}}, "O": {"Al": {"number": 0.538, "median_distance_angstrom": 1.768}, "La": {"number": 2.565, "median_distance_angstrom": 2.488}, "Ta": {"number": 0.315, "median_distance_angstrom": 1.987}, "Zr": {"number": 0.366, "median_distance_angstrom": 2.102}}, "Ta": {"O": {"number": 5.85, "median_distance_angstrom": 1.987}}, "Zr": {"O": {"number": 5.913, "median_distance_angstrom": 2.102}}}, "spectrum": {"note": "Near and below the gap it includes the defect states that so fast a quench leaves.", "photon_energy_ev": [4.3, 4.8, 5.3, 5.8, 6.3, 6.8, 7.3, 7.8, 8.3], "epsilon_2": [0.0, 0.0, 0.044, 0.418, 1.497, 3.197, 4.451, 4.444, 4.295]}, "notes_on_the_results": {"remarks": ["HSE06's highest filled and lowest empty levels at Γ, which may be a defect's, lie 5.08, 5.12, 5.34, 5.05 eV apart in the cells. It puts the six levels on each side of the gap 1.11 eV further apart, on average, than r²SCAN does.", "Tauc's line is fitted to the cells' mean r²SCAN spectrum of independent electrons, raised by that much, where α is 30,000 to 200,000 cm⁻¹. α first reaches 10,000 cm⁻¹ at 5.45 eV and 100,000 cm⁻¹ at 6.05 eV.", "The cells' own indices are 2.011, 2.026, 2.002, 2.006, and those cells' mean density is 5.905 g/cm³."]}, "run_times": ["melt and quench on the learned potential PET-MAD-S 1.6 (with VASP's single points, to correct its pressure), 6 runs (98 to 101 atoms): 4,622 to 13,225 s each on 4 vCPUs (AMD EPYC, Intel Xeon).", "r²SCAN+rVV10 relaxation in VASP, 6 runs (98 to 101 atoms): 484 to 2,150 s each on 16 vCPUs (AMD EPYC, Intel Xeon).", "r²SCAN response to a field in VASP, 4 runs (98 to 100 atoms): 3,231 to 4,818 s each on 16 vCPUs (AMD EPYC).", "r²SCAN+rVV10 force constants in VASP, 4 runs (98 to 100 atoms): 894 to 1,394 s each on 16 vCPUs (AMD EPYC, Intel Xeon).", "r²SCAN+rVV10 elastic constants in VASP, 6 runs (98 to 101 atoms): 945 to 2,545 s each on 16 vCPUs (AMD EPYC, Intel Xeon).", "HSE06 levels in VASP, 4 runs (98 to 100 atoms): 424 to 553 s each on 16 vCPUs (AMD EPYC, Intel Xeon).", "r²SCAN optical spectrum in VASP, 4 runs (98 to 100 atoms): 864 to 2,116 s each on 16 vCPUs (AMD EPYC, Intel Xeon).", "r²SCAN response to a field in VASP (again, by damped steps, as the Born charges had missed their sum rule) (100 atoms): 5,344 s on 16 vCPUs (AMD EPYC)."]}